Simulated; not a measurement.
{"formula": "V6GaAl", "space_group": "Amm2", "property": "magnetic ground state among collinear orders", "method": {"name": "r²SCAN", "program": "dft", "known_error": "On metals of V to Ni other than oxides and halides in our tests, it told rightly whether a magnet has a net moment or is an antiferromagnet in 82 of 96, made strong magnets' net moments 14% too large on average, and gave moments to 13 of 22 that have no magnetic order. Its competing phases and elements may have used any of our builds. Put on one zero, their energies agreed within 0.13 meV per atom in nine of ten, but about one magnetic run in fifty ended in another state."}, "notes": ["The moments are spins alone, and a site's is that within a sphere whose radius is about 0.4 of its atom's shortest bond.", "A label such as V3 counts that element's sites, in the structure's order.", "Plain r²SCAN's moments in the antiferromagnetic metals that we tested were about right where the measured ones are large, but 1 to 2 μB too high where those are about 2 μB or less. Plain r²SCAN also gives moments, small or large, to many metals that have no magnetic order."], "caution": "Some of these results are doubtful; see the notes after them.", "values": {"magnetic_order": "antiferromagnetic", "kind_of_order_is_decided_in_this_method": true, "net_moment_μB_per_formula_unit": 0.0, "site_moments_μB": {"V3": [0.84, -0.84], "V4": [0.71, -0.71]}, "list_of_orders": [{"order": "the ground state's order (spins opposed in all of the V3–V3 pairs at 2.87 Å)", "energy_meV_per_magnetic_atom": -11.8}, {"order": "no moments", "energy_meV_per_magnetic_atom": 0}]}, "structure": {"cell": {"a": 4.286, "b": 5.798, "c": 8.82}, "sites": [["V", "2a", 0, 0, 0], ["V", "2b", 0.5, 0, 0.2656], ["V", "4d", 0, 0.2519, 0.7427], ["V", "4e", 0.5, 0.2507, 0.5254], ["Ga", "2a", 0, 0, 0.4849], ["Al", "2b", 0.5, 0, 0.7848]], "relaxed_in": "r²SCAN", "starting_structure": "a calculated one from the Alexandria database"}, "ground_state": {"method": "r²SCAN", "program": "dft", "energy_above_hull_meV_per_atom": 56}, "notes_on_the_results": {"notes": ["By their coarse meshes of k-points, the list's energies can be several meV off.", "Spins are opposed in all of the V3–V3 pairs at 2.88 Å and in all of the V4–V4 pairs at 2.89 Å. The spins form (011) layers 1.1 to 1.4 Å apart, two up and two down.", "This is the lowest state found from 13 collinear starts. The list's distances and energies, per magnetic atom, are from rougher runs with fewer k-points, on the structure relaxed from parallel spins. With the two compared states relaxed and with the full k-points, this state lies 14.0 meV per magnetic atom below the state without moments. The atoms that count as magnetic here are 2/3 of the V."]}}